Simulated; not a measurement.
{"formula": "Li2Cu2NpTe4", "space_group": "C2/m", "property": "electric field gradients and quadrupole couplings", "method": {"name": "r²SCAN+rVV10", "program": "dft", "known_error": "In our tests on 74 crystals, none a known magnet or with a U, 83 quadrupole couplings lay typically 10% from the measured ones, but small ones can be far off, and in four salts with nearly degenerate d orbitals Fe's Mössbauer splittings were mostly 1.6 to 3 times too large."}, "notes": ["The gradients are for atoms at rest. Vzz is the tensor's principal value of largest size. A coupling is the size of eQVzz/h, for the isotope's tabulated quadrupole moment Q (Stone, IAEA, INDC(NDS)-0833, 2021). A site's number counts its element's sites in the structure's order.", "Spin–orbit coupling is left out, which can move the gradients at and beside Np and Te. In our tests it moved some heavy elements' by next to nothing, and Bi's in Bi₂Se₃ by over half.", "The gradients are those of the magnetic state, whose order, uneven filling of the orbitals or slight distortion can give a site a gradient or an asymmetry that the structure's symmetry forbids. Where it makes a site's atoms differ, the largest is given. An NQR line leaves out the hyperfine field of that order, which would split it.", "The remaining notes are on the crystal's structure and ground state.", "A partly filled 5f shell has several states in r²SCAN, and a calculation can end in one that is up to 0.1 eV per atom above the lowest, with another gap and another ranking of the magnetic orders. In our tests, r²SCAN's volumes for metals with moments on uranium, plutonium or americium ran from 6% too small to 15% too large.", "The ground state's moments on neptunium are the spins alone, without the orbital moments that spin–orbit coupling brings. The real moments on neptunium, and their order, may be quite different, and in many such metals they vanish.", "DFT can miss strong correlation in the 5f bands of neptunium, so the real states at the Fermi level may be quite different.", "r²SCAN+rVV10 can give a metal moments that are too large, or that the real one lacks, and can choose the wrong order."], "caution": "Some of these results are doubtful; see the notes after them.", "structure": {"cell": {"a": 15.653, "b": 4.086, "c": 8.331, "beta": 121.06}, "sites": [["Li", "4i", 0.1177, 0, 0.68], ["Cu", "4i", 0.313, 0, 0.0115], ["Np", "2a", 0, 0, 0], ["Te", "4i", 0.2301, 0, 0.2203], ["Te", "4i", 0.4948, 0, 0.7231]], "relaxed_in": "r²SCAN+rVV10", "starting_structure": "a calculated one from the Alexandria database"}, "values": {"sites": {"Li": {"Vzz_1e21_V_per_m2": 0.08, "asymmetry": 0.01, "isotope": "7Li", "quadrupole_coupling_size_MHz": 0.076, "highest_NQR_line_MHz": 0.038}, "Cu": {"Vzz_1e21_V_per_m2": -0.67, "asymmetry": 0.94, "Vzz_axis": "at 64° to its shortest bond (to Te)", "isotope": "63Cu", "quadrupole_coupling_size_MHz": 3.57, "highest_NQR_line_MHz": 2.03}, "Np": {"Vzz_1e21_V_per_m2": null}, "Te1": {"Vzz_1e21_V_per_m2": -18.8, "asymmetry": 0.36}, "Te2": {"Vzz_1e21_V_per_m2": 16.4, "asymmetry": 0.44}}}, "ground_state": {"method": "r²SCAN+rVV10", "program": "dft", "energy_above_hull_meV_per_atom": 67, "magnetic_order": "ferromagnetic"}, "notes_on_the_results": {"notes": ["In 10²¹ V/m², Vzz comes out as −5.36 (asymmetry 0.75) at Np. That isn't given as a value, since the f shell may be partly filled, and this calculation can't be relied on for which of its orbitals are filled.", "At Cu, a coarser mesh of k-points changes the gradient by 13%.", "By Löwdin's projections, Cu's d orbitals hold 9.79 electrons, and dxy + dx²−y² − (dxz + dyz)/2 − dz² is −0.02, with z along the axis of Vzz. These counts move charge from anions to cations, so they compare only between sites with like neighbours, and to about 0.03 electron. A positive imbalance makes Vzz more positive, but uneven p orbitals, which aren't counted, often outweigh it.", "At Li, Te1 and Te2, a coarser mesh of k-points may change the gradient by up to a quarter, or by 0.04 × 10²¹ V/m² where it is small.", "Where the asymmetry is near 1, Vzz's sign and axis say little."]}, "run_times": {"this_property": ["r²SCAN+rVV10 single point with electric field gradients, 2 runs (9 atoms, spin-polarised): 5.2 min (864 k-points) and 8.1 min (1,800 k-points) on 16 vCPUs (Intel Xeon).", "r²SCAN+rVV10 single point (9 atoms, 400 k-points, spin-polarised): 2.4 min on 16 vCPUs (Intel Xeon).", "Together these used 4.2 vCPU-hours."]}}